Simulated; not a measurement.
{"formula": "Y3MoO6", "space_group": "R-3", "property": "band gap", "method": {"name": "HSE06, without phonons or spin–orbit coupling", "program": "dft", "known_error": "In our one test on a magnet of a 4d or 5d metal HSE06's gap was about 2 eV wider than the measured one, and in 44 magnetic insulators of 3d metals it missed by 0.7 eV on average."}, "notes": ["Whether the gap is direct is judged in the zone of the magnetic cell, which is twice as large as the crystal's primitive cell and folds its bands.", "Excitations within a partly filled d shell can absorb light far below this gap.", "An atomic sphere holds only a third to three quarters of a 4d or 5d ion's spin.", "The remaining notes are on the crystal's structure and ground state.", "The gap in r²SCAN+U may be too narrow, but a U on Mo or W can also open a gap in a crystal that is really a metal.", "r²SCAN+U can choose the wrong magnetic order, or give one to a crystal that really has none."], "caution": "Some of these results are doubtful; see the notes after them.", "structure": {"cell": {"a": 9.477, "c": 10.972}, "sites": [["Y", "18f", 0.041, 0.2664, 0.2058], ["Mo", "3a", 0, 0, 0], ["Mo", "3b", 0, 0, 0.5], ["O", "18f", 0.0265, 0.2121, 0.4039], ["O", "18f", 0.0279, 0.1859, 0.8767]], "relaxed_in": "r²SCAN+U (U = 2.7 eV on Mo)", "starting_structure": "a calculated one from the Alexandria database"}, "values": {"band_gap_eV": 3.25, "gap_type": "indirect", "least_direct_gap_eV": 3.29, "sizes_of_the_largest_moments_within_atomic_spheres_μB": {"Mo": 1.79}}, "ground_state": {"method": "r²SCAN+U", "program": "dft", "energy_above_hull_meV_per_atom": 0, "band_gap_eV": 3.35, "magnetic_order": "antiferromagnetic"}, "notes_on_the_results": {"notes": ["HSE06 can hold up moments and open a false gap in a compound of a 4d or 5d metal that is really a metal, as many ruthenates and molybdates are."]}, "run_times": {"this_property": ["HSE06 single point, 2 runs (40 atoms, 2×2×2 k-mesh, spin-polarised): 3.1 to 3.8 min each on 16 vCPUs (AMD EPYC).", "PBEsol+U single point (40 atoms, 9 k-points, spin-polarised): 36 s on 4 vCPUs (Intel Xeon).", "Together these used 1.9 vCPU-hours."]}}